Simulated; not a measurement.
{"material": "amorphous In₄₀Sn₂₉Ge₁₉Zn₁₂ oxide", "nominal_atomic_percent": {"Ge": 7.09, "In": 14.93, "O": 62.69, "Sn": 10.82, "Zn": 4.48}, "how_its_cells_were_made": "The learned potential PET-MAD-S 1.6 cooled 6 melts of about 99 atoms (starting temperature 3200 to 4100 K) at 69 to 90 K/ps, with its pressure corrected to DFT's, to 45% of their starting temperature, and then to 300 K in a few ps. VASP, in r²SCAN+rVV10 without spin, then relaxed each glass's atoms and volume at 0 K. Springs kept the hot anions from pairing. So fast a quench leaves more disorder than a real glass has, and the composition may really crystallise or unmix.", "cells": 6, "density": {"method": "The volume that VASP's r²SCAN+rVV10 gave after the learned potential's quench.", "known_error": "It was 4% from the measured density (root mean square) in 45 oxide glasses and dense films.", "g_per_cm3": 6.21}, "thermal_conductivity": {"method": "Calculated by the harmonic theory of Allen and Feldman, in r²SCAN+rVV10 without spin, by our plane-wave PAW DFT code. That relaxed each cell's atoms again at its volume, to 0.003 eV/Å, and found its force constants by perturbation theory, at 500 eV and Γ. They were interpolated to 4×4×4 wavevectors, with the long-ranged forces of the Born charges. A mode's diffusivity sums its couplings to the others by the heat flux, and we gave that sum's delta function a Gaussian's standard deviation of 0.98 to 1.1 meV, which is four spacings of the lower half of the modes. The modes have Bose–Einstein statistics, and the structure is frozen at every temperature. Anharmonicity, the long free paths of sound waves, any electrons' heat and a film's interfaces are left out.", "known_error": "It usually reads low, and it failed its check on films. For about 55 bulk oxide glasses at room temperature, it gave a median 0.8 of the measured value, and 0.65 to 1.1 for eight in ten. About a quarter of those were measured as diffusivities, which we multiplied by our own heat capacities. For 19 oxide and nitride films the median was 0.8 too, but that range was 0.5 to 1.6, and it predicted the changes between one laboratory's films no better than assuming none. In–Zn and In–Ga–Zn oxides read 0.45 to 0.75, and no oxide of Hf or Zr could be checked. Other temperatures are nearly unchecked, and the cold values can be much lower still, as Si₃N₄'s was at 100 K.", "numerical_tests": "In tests on three to fourteen oxide cells each, other k-points, a higher cutoff or HSE06 moved the value at 300 K by under 2%. Twice the atoms moved Al₂O₃'s by 2%, and SiO₂'s by −1 ± 8%. VASP's force constants, with our own sum, agreed within 3% in two cells.", "at_300_k_w_per_m_k": 0.736, "its_standard_error_over_the_cells": 0.01, "by_cell_at_300_k_w_per_m_k": {"1": 0.722, "2": 0.732, "3": 0.729, "4": 0.701, "5": 0.801, "6": 0.731}, "thermal_diffusivity_at_300_k_mm2_per_s": 0.3, "by_temperature_w_per_m_k": {"100 K": 0.418, "150 K": 0.547, "200 K": 0.634, "250 K": 0.694, "300 K": 0.736, "400 K": 0.788, "500 K": 0.816, "600 K": 0.833}}, "minimum_thermal_conductivity": {"method": "Cahill and Pohl's formula, for comparison, with the speeds of sound from Voigt's averages of VASP's r²SCAN+rVV10 elastic constants. For those a learned potential proposed how the ions follow a strain.", "known_error": "For about 75 oxides and nitrides, the value at 300 K was a median 1.0 times the measured one, and 0.7 to 1.6 for eight in ten. Such cells' Young's moduli average about a fifth under the measured ones, so the speeds are probably a tenth low.", "longitudinal_and_transverse_speeds_km_per_s": [4.81, 2.48], "at_300_k_w_per_m_k": 0.89, "at_high_temperature_w_per_m_k": 0.99}, "thermodynamics": {"method": "Our harmonic sums over the same r²SCAN+rVV10 modes of our DFT code, at constant volume.", "known_error": "They weren't checked against measurements. They leave out anharmonicity, expansion, the glass transition and the configurational entropy.", "heat_capacity_j_per_g_k": {"100 K": 0.175, "150 K": 0.254, "200 K": 0.316, "250 K": 0.362, "300 K": 0.395, "400 K": 0.439, "500 K": 0.464, "600 K": 0.479}, "vibrational_entropy_at_300_k_j_per_k_and_mole_of_atoms": 20.9, "zero_point_energy_mev_per_atom": 66.7}, "vibrations": {"method": "Our sums over the same harmonic r²SCAN+rVV10 modes and Allen–Feldman diffusivities of our DFT code, with the cells pooled. A participation ratio is 1 where all atoms share a mode's energy equally.", "known_error": "They weren't checked against measurements. In four cells of various glasses, VASP's wavenumbers agreed within about 5 cm⁻¹ (root mean square). So small a cell describes the lowest band poorly, and overstates a localised mode's participation ratio.", "columns": ["per cent of the modes", "their mean diffusivity in mm²/s", "per cent of the conductivity at 300 K", "their mean participation ratio at Γ", "per cent of the infrared intensity at Γ, by the Born charges of every cell"], "by_wavenumber_per_cm": {"0 to 50": [1.9, 0.791, 6.5, 0.2, 0.2], "50 to 100": [8.6, 0.462, 17.3, 0.27, 1.1], "100 to 150": [11.1, 0.405, 19.0, 0.33, 2.2], "150 to 200": [9.5, 0.36, 14.2, 0.39, 3.9], "200 to 250": [8.9, 0.286, 10.2, 0.39, 5.9], "250 to 300": [8.2, 0.222, 6.9, 0.37, 6.8], "300 to 350": [6.2, 0.196, 4.4, 0.32, 8.1], "350 to 400": [5.5, 0.187, 3.5, 0.26, 8.6], "400 to 450": [5.9, 0.221, 4.1, 0.25, 13.0], "450 to 500": [5.9, 0.244, 4.1, 0.24, 12.1], "500 to 550": [5.7, 0.233, 3.5, 0.24, 8.2], "550 to 600": [4.7, 0.194, 2.2, 0.2, 6.4], "600 to 650": [4.4, 0.162, 1.6, 0.15, 6.5], "650 to 700": [4.1, 0.137, 1.1, 0.12, 5.0], "700 to 750": [3.9, 0.131, 0.9, 0.13, 4.9], "750 to 800": [3.1, 0.1, 0.5, 0.09, 4.1], "800 to 850": [1.8, 0.042, 0.1, 0.05, 2.0], "850 to 900": [0.5, 0.016, 0.0, 0.02, 0.7], "900 to 950": [0.1, 0.005, 0.0, 0.01, 0.1], "950 to 1000": [0.1, 0.007, 0.0, 0.02, 0.1]}}, "dielectric_response": {"method": "Perturbation theory in r²SCAN+rVV10 by our DFT code, on a shifted 2×2×2 mesh, with the ions' part from the harmonic modes at Γ. One soft mode can dominate that part in a cell, so these are medians over every cell.", "known_error": "These weren't themselves checked against measurements. In 356 oxide cells both constants were a median 2% above those of a method in VASP, whose static constant erred by about 25% against measured oxides. That one was 1.6 to 1.8 times too high for five of nine films with much La or Zr, and only 0.4 to 0.6 of the four highest measured constants, those of Nb₂O₅, SrTa₂O₆, LaLuO₃ and a bismuth borate.", "electronic_dielectric_constant": 4.14, "static_dielectric_constant": 14.1, "mean_born_charges_e": {"Ge": 3.43, "In": 3.33, "O": -2.03, "Sn": 4.04, "Zn": 2.22}}, "run_times": ["r²SCAN+rVV10 relaxation, perturbation theory with a field and Allen–Feldman sums in our DFT code, 6 runs (96 to 104 atoms): 534 to 742 s each on 16 vCPUs (AMD EPYC)."]}